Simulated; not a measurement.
{"film": "MoSi2", "face": "tetragonal MoSi₂(112)", "precursor": "MoBr4", "co_reactants": ["Si3H8"], "about": "A calculated cycle of thermal atomic layer deposition (ALD), in growth on one face of the film itself, so it says nothing of nucleation on another material. Its values are calculated, and use a measurement only where they say so. The precursor and the process may never have been tried, and volatility wasn't calculated. * marks an adsorbed species, (g) a gas and (s) a solid. Formulas show which atoms are joined, and no multiple bonds.", "caveat": "In rev-vdW-DF2's tests of this slab with Cl, CO and an adatom, a finer k-mesh than the energies' moved an energy of adsorption by up to 0.02 eV (1.8%), a wider cell (where the site was the same) by 0.03 eV (2.3%), and more held layers by 0.09 eV (7.4%), where the percentages are of those energies' mean size. Its outer atoms shift off their symmetric places, in patterns that lie within 0.02 eV a cell of one another. The film is taken to be this form of the crystal, though it may grow in another, or be amorphous.", "series": ["Thermal ALD on tetragonal MoSi₂(112) with Si3H8, in which the metal's precursor changes", "Thermal ALD on tetragonal MoSi₂(112) from MoBr4, in which the co-reactant changes", "Thermal ALD from MoBr4 and Si3H8, in which the film or its face changes"], "conditions": "MoBr4 at 10 Pa for 2 s, then Si3H8 at 100 Pa for 10 s, each followed by 5 s in vacuum.", "method": {"slab": "The slab was cut from the crystal at rev-vdW-DF2's lattice (a = 3.215, c = 7.867 Å), and is 8.3 Å thick, with its lowest 57% of atoms held and Si outermost. In rev-vdW-DF2 it had the lowest surface energy of 19 endings of 9 low-index faces that aren't polar, each in its smallest cell, at chemical potentials midway between those of the film's equilibria with its two neighbouring solids.", "dft": "Plane-wave PAW DFT in our DFT code. Each adsorbed fragment and each step was calculated alone on a slab about 11 to 14 Å wide. Learned potentials proposed poses and paths, and rev-vdW-DF2 gave the structures and the adsorbates' harmonic vibrations. r²SCAN+rVV10, optB88-vdW and RPBE are single points on those. optB88-vdW is close kin to rev-vdW-DF2, so their agreement shows little. RPBE has no dispersion, and can leave a molecule unbound on those structures, which acts as a false barrier to its landing, so its kinetics means little for bulky precursors.", "network": "The steps were listed by rule: the loss of each ligand, the scissions of small fragments, chosen transfers of H and of ligands, and the ways to volatile products. A step outside that list may be faster. A metal complex or silane that any of our cycles doses is taken only in the pose in which it lands, even where a step makes it on the face. Some have a form that is lower by 0.2 to about 2 eV, so such a step can be far too slow.", "rates": "Harmonic transition-state theory, on the adsorbates' own modes less a saddle's lowest, with those under 50 cm⁻¹ raised to that, and ideal gases with their full entropy. There's no tunnelling, and equivalent paths count once. Diffusion and a molecule's landing in its adsorbed state are assumed to have no barrier. An atom joins or leaves a solid, with no barrier, as a bare adatom. On a flat face a lone one usually lies well above the solid, so the last ligand may leave more easily at a real step or island. A metal atom can also do so with one of the face's O, as at a kink, and in a further run with one halogen. Either can give etching, which may or may not be real. Where DFT's layers of a compound film's own elements, or of Al or Zn, gather into islands, atoms also pass straight between those and the solids, which can speed etching as well as growth, though a step's values are a lone adatom's. Other atoms first have to leave theirs.", "simulation": "Our own mean-field rate equations, with 15 sites a nm² and nothing fitted to measurements, ran from the clean face for up to 100 cycles. Residues can go on building up for thousands, so even a growth that isn't marked as still changing may later fall, or stop. By-products never return, one with a metal, Si or B but no C or H leaves no faster than its vapour pressure in that functional allows (where it isn't also a reactant, and the calculated solids and 100 Pa of O2 can make it up; RPBE's is often many powers of ten above the others', and can give false etching), and the face keeps its structure. In a cycle, residues stay on top and block the face, and a solid that their chemical potentials favour is only noted. The precursor was also run by itself, on the steps that all its cycles on this face share, and once more with its metal's carbides, nitrides, oxides and phosphides free to grow and one atomic layer of the film within reach. Any carbon of its own can also become graphite, with no barrier, in a third such run, and in no other. In those three its own O, and its N except on a nitride, are crowded as its other fragments are. No other solid has a surface of its own, so the model can miss the growth of an oxide that ends a real window. The cycles ended sooner only where they repeated exactly, or were very slow to integrate. Any others are marked as still changing if their deposit varied by over 5% plus 0.005 atoms a nm² in the last 30, unless they swing. A swing's mean can depend on the time steps. The metal and each calculated compound of the film's two elements can grow, with no barrier to nucleation or to mixing, though a bare metal atom reaches a compound only through its pure solid, and one atomic layer of the earlier film can react in each cycle, or in the whole of a reactant's run by itself. Many windows rest on that depth. Si or B that nothing takes up stays adsorbed, so its dose limits itself by assumption. Bare foreign adatoms that are under 1e-20 a site name no solid, unless the face also holds islands of them, or bare carbon chains.", "crowding": "A fragment's binding weakens as in DFT's layers of it, or of one with the same two or more atoms other than H, and steeply beyond the densest, which a small cell can make too sharp for a large ligand. Any other, and NH3, is raised by the layer's spreading pressure times its van der Waals footprint, and if it's volatile by at most its binding. Any attraction in DFT's layers is left out, unless single atoms gather into islands. A gas with a calculated vapour pressure counts as volatile above 1e-4 Pa, a sharp switch that can itself start or stop the growth. Only this cycle's own layers lend their curves, so another cycle on this face may crowd the same fragment differently. A molecule that may lie on top of the layer takes almost no room, so one that evaporates slowly can pile up past a layer. A metal complex's saddle is raised as its reactants are, and any other by the mean of its two sides. There are no hydrogen bonds between unlike species, so NH3 and H2O are hindered too much. In 5678 of our rev-vdW-DF2 calculations of a fragment or a saddle in a layer of another, made after this rule was chosen, the mean rise was 0.52 eV, and 0.80 eV by this rule, whose mean error was 0.50 eV (77% of the rises' mean size). 40% of those layers were of O, CO, Cl or F, and 75% on pure metals. A full layer can jam, since a step's products need their whole size in it, which can give a false lack of growth. Growth can be very sensitive to those sizes: making one residue 7% smaller cut one cycle's a hundredfold, and giving fragments that differ only in H their own sizes, in place of one, moved some onsets by over 200 K, in several functionals alike. The model also assumes that H crowds only H, that bare metal atoms crowd only each other, that a co-reactant's own O, N, halogen, Si, B, Al or Zn species crowd only each other (but for O beside a halide or oxide precursor), and that all the rest crowd each other. In DFT's layers those groups do crowd each other. The assumption stands in for a real layer's defects and for reactions on top of it, so the groups' amounts can add up to more than a real face holds. One further run has a single group."}, "checks_against_measurements": ["This model missed our pass mark against published processes (70% of each outcome right, and temperatures within 50 K, better than guessing their median and 75% in order). So did an earlier version, whose cases guided its changes. It ran at its own doses, on flat faces, and is fitted to no case, but wasn't built blind to any. Growth counted, self-limited or not, at any temperature that the paper tried, unless one foreign solid stayed favoured. The figures are rev-vdW-DF2's. Its new cases are too few for a pass. Of 6 processes that grew the metal, it grew it in 3, but all of those are just old cases with one more dose. In 6 that grew an oxide or a nitride, it grew no metal, but nothing else either. For 7 precursors, its temperatures of decomposition were a mean 219 K from the published ones (42% of the absolute temperature; +162 K with its sign), or 120 K (23%; +40 K) if their carbon can become graphite, against 85 K for guessing their median. Many of the published ones are only upper bounds, and one is disputed. On the old cases, which are no test of the changes, it grew the metal in 19 of the 24 that did (RPBE in 4, and rev-vdW-DF2 in 2 if every adsorbate crowds every other), and wrongly in 3 of the 11 that didn't. It was off by 78 K (16%; +58 K) in 18 lowest reported temperatures of growth, against 47 K for guessing, and by 267 K (50%; +255 K) in 8 of decomposition, or 126 K (24%; +37 K) with graphite, against 86 K. Temperatures outside 50 to 650 °C count as those ends, and without graphite 9 of the 15 precursors didn't decompose below 650 °C. Most of the processes that grew the metal burn the ligands of Ru, Rh or Ir, and none confirms the model's growth from a chloride, or of a silicide or an aluminide.", "Against the tabulated enthalpies of 26 whole reactions of 12 precursors (halides, carbonyls and RuO₄), for each molecule of precursor, the mean absolute error was 1.57 eV (47% of the mean size) in rev-vdW-DF2, 1.59 (47%) in r²SCAN+rVV10, 1.94 (57%) in optB88-vdW and 1.76 (52%) in RPBE. Every one was too far uphill in every method, so the methods' spread doesn't show this error. VASP repeated three of them in all but RPBE, and was a further 0.05 to 0.36 eV uphill (2% to 13% of the error). In rev-vdW-DF2, 93 differences between them of over 0.3 eV (5.1 on average) were 15% off, and 95% had the right sign. So rev-vdW-DF2 missed our pass mark (0.5 eV and 15%). For 3 that burn two precursors' ligands, the mean absolute error was 5.53 eV (8.9% of the mean size) in rev-vdW-DF2, 4.46 (7.1%) in r²SCAN+rVV10, 5.67 (9.1%) in optB88-vdW and 4.88 (7.8%) in RPBE. So rev-vdW-DF2 missed our pass mark (the same).", "Against 15 barriers of small molecules on Ru, Rh, Ir and NiAl, derived from measurements (three are those of functionals that match molecular beams, one of them RPBE), the mean absolute error was 0.41 eV (46% of the mean size) in rev-vdW-DF2, 0.50 (55%) in r²SCAN+rVV10, 0.35 (39%) in optB88-vdW and 0.16 (18%) in RPBE. On average rev-vdW-DF2 put the 7 from the gas 0.56 eV (77%) too low, the 5 splittings on the surface 0.29 eV (31%) too low and the 3 recombinations 0.28 eV (22%) too high. In rev-vdW-DF2, 29 differences between them of over 0.2 eV (0.87 on average) were 58% off, and 86% had the right sign. So rev-vdW-DF2 missed our pass mark (0.2 eV and 25%, with differences under 50% off and 85% right in sign). RPBE met it. Trends between faces are barely tested. No measured case had a halogen, a precursor or a large ligand, or was on Mo or a silicide.", "Against 9 binding energies of H, O and small molecules on Ru, Rh and Ir, derived from measurements, the mean absolute error was 0.33 eV (29% of the mean size) in rev-vdW-DF2, 0.49 (43%) in r²SCAN+rVV10, 0.33 (29%) in optB88-vdW and 0.29 (25%) in RPBE. In rev-vdW-DF2, all of them were too strong. RPBE's error is mostly that of NH₃ and two alkanes, which it binds too weakly or not at all. In rev-vdW-DF2, 7 differences between them of over 0.2 eV (0.61 on average) were 25% off, and 100% had the right sign. So rev-vdW-DF2 missed our pass mark (0.2 eV and 25%, with differences under 50% off and 85% right in sign). Trends between faces are barely tested. No measured case had a halogen, a precursor or a large ligand, or was on Mo or a compound."], "this_network": {"fragments": 31, "steps": {"with a saddle": 40, "with an estimated top": 3}, "layers": 6}, "how_steps_are_given": "Each functional's list is the reaction energy and the barrier (electronic, in eV), and log10 of the rate constant per second at 200, 300 and 400 °C. All are for the bare face, and count from reactants that lie apart, so crowding changes them. A rate is the constant times each reactant's coverage, and a landing's is for one site at its dose's pressure. The bonds and the prefactor are rev-vdW-DF2's, and the prefactor goes with the electronic barrier at 300 °C. The lists of fastest steps rank only scissions, chosen transfers and desorption, and not additions or most other reverse steps, which may be faster.", "cycle": {"simulation": "rev-vdW-DF2's at 325 °C", "outcome": "self-limited growth; a dose converts or removes nearly all of the main solid within reach, so the amounts may depend on that assumed depth", "its last cycle's balance for each Mo atom, to two figures, without traces but with side reactions, which an endless supply of gas can make huge": "MoBr4(g) + 1.1 Si3H8(g) → MoSi2(s) + 0.22 SiBr4(g) + 1.1 SiBr2(g) + 4 H2(g) + 0.88 HBr(g)", "route": "One closed route along that cycle's net flows, for one unit of MoSi2. Others run beside it, so its net reaction needn't be the balance.", "net": {"reaction": "MoBr4(g) + 4/3 Si3H8(g) → MoSi2(s) + 2 SiBr2(g) + 16/3 H2(g)", "electronic energy, and free energy at 200, 300 and 400 °C with each gas at 1 bar, in eV": {"rev-vdW-DF2": [-1.64, -4.44, -4.96, -5.48], "r²SCAN+rVV10": [-0.75, -3.55, -4.07, -4.59], "optB88-vdW": [-1.01, -3.81, -4.32, -4.85], "RPBE": [-0.89, -3.69, -4.21, -4.73]}, "agreement": "The functionals agree on the sign at 300 °C, where they differ by up to 0.89 eV, or 20% of its mean size.", "by_other_methods": {"about": "Enthalpy at 298 K, partly from measurement. The gases and the solid's free atoms are in each method, in Gaussians, with rev-vdW-DF2's vibrations. The atoms condense by their elements' measured enthalpies of sublimation (CRC Handbook, 2000), and a compound forms from its elements in rev-vdW-DF2. It has no spin–orbit coupling, whose lowering of a heavy atom would put deposition further downhill. No rate or simulation uses it. Against the tabulated enthalpies of 12 reductions of gaseous halides and oxides by H₂, the mean absolute error was 0.46 eV (20% of the mean size) in ωB97M-V, 0.55 (23%) in ωB97M(2) and 0.35 (15%) in CCSD(T). So ωB97M-V missed our pass mark (0.5 eV and 15%). On the 26 reactions by which the slabs' methods were checked, the mean absolute error was 0.72 eV (21% of the mean size) in ωB97M-V, 0.85 (25%) in ωB97M(2) and 0.32 (9.4%) in CCSD(T). On the 3 that burn ligands, the mean absolute error was 1.68 eV (2.7% of the mean size) in ωB97M-V, 1.68 (2.7%) in ωB97M(2) and 0.32 (2.1%) in CCSD(T) (on the 1 that gave a value). No scored case had Rh or Ir.", "enthalpy_at_25_°C_eV": {"CCSD(T)": -2.52, "ωB97M-V": -2.64, "ωB97M(2)": -2.19}}}, "doses": [{"dose": "MoBr4", "sum": "MoBr4(g) + 7/3 Si* → 1/3 Mo3Si(s) + 2 SiBr2(g)", "steps": [{"step": "MoBr4(g) → MoBr4*", "rev-vdW-DF2": [-2.99, 0.0, 3.6, 3.6, 3.5], "r²SCAN+rVV10": [-3.01, 0.0, 3.6, 3.6, 3.5], "optB88-vdW": [-2.96, 0.0, 3.6, 3.6, 3.5], "RPBE": [-1.37, 0.0, 3.6, 3.6, 3.5]}, {"step": "MoBr4* → MoBr3* + Br*, with no saddle by assumption", "note": "Many starts of MoBr4* fell apart as they relaxed on the learned potential PET-MAD, so the simulation lets it split and rejoin with no saddle, beside any path that has one. DFT didn't test that.", "reaction_energy_eV": {"rev-vdW-DF2": -2.04, "r²SCAN+rVV10": -2.07, "optB88-vdW": -1.9, "RPBE": -2.21}}, {"step": "MoBr3* → MoBr2* + Br*", "rev-vdW-DF2": [-0.36, 0.08, 11.5, 11.6, 11.7], "r²SCAN+rVV10": [-0.48, 0.08, 11.5, 11.6, 11.7], "optB88-vdW": [0.07, 11.5, 11.6, 11.7], "RPBE": [-0.57, 0.06, 11.6, 11.8, 11.8], "bonds_at_the_saddle": "Mo–Br 2.92 Å", "log10_prefactor": 12.3}, {"step": "MoBr2* → MoBr* + Br*", "rev-vdW-DF2": [-0.04, 0.53, 7.0, 8.0, 8.7], "r²SCAN+rVV10": [0.02, 0.64, 5.8, 7.0, 7.8], "optB88-vdW": [-0.09, 0.51, 7.2, 8.2, 8.8], "RPBE": [-0.21, 0.52, 7.1, 8.0, 8.7], "bonds_at_the_saddle": "Mo–Br 3.16 Å", "log10_prefactor": 12.6}, {"step": "MoBr* → Mo* + Br*", "rev-vdW-DF2": [0.69, 0.91, 2.7, 4.4, 5.6], "r²SCAN+rVV10": [0.7, 1.0, 1.8, 3.6, 4.9], "optB88-vdW": [0.69, 0.92, 2.7, 4.4, 5.6], "RPBE": [0.68, 0.97, 2.1, 3.9, 5.2], "bonds_at_the_saddle": "Mo–Br 3.28 Å", "log10_prefactor": 12.4}, {"step": "Mo* → Mo(s)", "reaction_energy_eV": {"rev-vdW-DF2": -0.7, "r²SCAN+rVV10": -0.64, "optB88-vdW": -0.71, "RPBE": -0.48}}, {"step": "1/2 Mo(s) + Si* → 1/2 MoSi2(s)", "times": "2", "reaction_energy_eV": {"rev-vdW-DF2": -0.72, "r²SCAN+rVV10": -0.85, "optB88-vdW": -0.66, "RPBE": -0.72}}, {"step": "5/7 MoSi2(s) → 1/7 Mo5Si3(s) + Si*", "times": "7/5", "reaction_energy_eV": {"rev-vdW-DF2": 0.59, "r²SCAN+rVV10": 0.69, "optB88-vdW": 0.53, "RPBE": 0.58}}, {"step": "3/4 Mo5Si3(s) → 5/4 Mo3Si(s) + Si*", "times": "4/15", "reaction_energy_eV": {"rev-vdW-DF2": 0.75, "r²SCAN+rVV10": 0.87, "optB88-vdW": 0.73, "RPBE": 0.77}}, {"step": "Br* + Si* → SiBr*", "times": "2", "rev-vdW-DF2": [0.58, 0.79, 3.5, 5.0, 6.0], "r²SCAN+rVV10": [0.55, 0.84, 3.0, 4.6, 5.7], "optB88-vdW": [0.6, 0.75, 4.0, 5.4, 6.4], "RPBE": [0.61, 0.86, 2.8, 4.4, 5.5], "bonds_at_the_saddle": "Si–Br 2.42 Å", "log10_prefactor": 11.9}, {"step": "SiBr* + Br* → SiBr2*", "times": "2", "rev-vdW-DF2": [0.3, 0.46, 7.1, 8.0, 8.6], "r²SCAN+rVV10": [0.35, 0.57, 5.9, 7.0, 7.7], "optB88-vdW": [0.22, 0.4, 7.7, 8.4, 9.0], "RPBE": [0.43, 0.6, 5.5, 6.7, 7.5], "bonds_at_the_saddle": "Br–Si 2.45 Å", "log10_prefactor": 12.0}, {"step": "SiBr2* → SiBr2(g)", "times": "2", "rev-vdW-DF2": [2.22, 2.22, -5.4, -1.5, 1.2], "r²SCAN+rVV10": [2.57, 2.57, -9.2, -4.7, -1.5], "optB88-vdW": [2.19, 2.19, -5.2, -1.3, 1.4], "RPBE": [1.41, 1.41, 3.1, 5.5, 7.2], "log10_prefactor": 18.0}]}, {"dose": "Si3H8", "sum": "1/3 Mo3Si(s) + 4/3 Si3H8(g) → MoSi2(s) + 16/3 H2(g) + 7/3 Si*", "steps": [{"step": "Si3H8(g) → Si3H8*", "times": "4/3", "rev-vdW-DF2": [-0.55, 0.0, 4.9, 4.9, 4.8], "r²SCAN+rVV10": [-0.53, 0.0, 4.9, 4.9, 4.8], "optB88-vdW": [-0.64, 0.0, 4.9, 4.9, 4.8], "RPBE": [0.28, 0.28, -2.0, -1.3, -0.7]}, {"step": "Si3H8* → SiH3SiH2SiH2* + H*", "times": "4/3", "rev-vdW-DF2": [-1.16, 0.3, 9.2, 9.6, 9.9], "r²SCAN+rVV10": [-1.33, 0.32, 9.0, 9.4, 9.8], "optB88-vdW": [-1.14, 0.39, 8.3, 8.8, 9.2], "RPBE": [-1.14, 0.46, 7.5, 8.2, 8.7], "bonds_at_the_saddle": "Si–H 1.66 Å", "log10_prefactor": 12.3}, {"step": "SiH3SiH2SiH2* → SiH3SiH2* + SiH2*", "times": "4/3", "rev-vdW-DF2": [-0.5, 0.61, 6.3, 7.4, 8.2], "r²SCAN+rVV10": [-0.6, 0.63, 6.1, 7.2, 8.0], "optB88-vdW": [-0.43, 0.67, 5.6, 6.8, 7.7], "RPBE": [-0.42, 0.72, 5.1, 6.5, 7.4], "bonds_at_the_saddle": "Si–Si 2.41 Å", "log10_prefactor": 12.8}, {"step": "SiH3SiH2* → SiH2* + SiH3*", "times": "4/3", "rev-vdW-DF2": [-0.49, 0.59, 6.3, 7.4, 8.2], "r²SCAN+rVV10": [-0.58, 0.6, 6.2, 7.3, 8.1], "optB88-vdW": [-0.42, 0.65, 5.6, 6.8, 7.7], "RPBE": [0.7, 5.2, 6.5, 7.4], "bonds_at_the_saddle": "Si–Si 2.40 Å", "log10_prefactor": 12.6}, {"step": "SiH3* → SiH2* + H*", "times": "4/3", "rev-vdW-DF2": [-0.35, 0.28, 8.9, 9.3, 9.6], "r²SCAN+rVV10": [-0.47, 0.24, 9.2, 9.6, 9.9], "optB88-vdW": [-0.28, 0.4, 7.5, 8.2, 8.7], "RPBE": [-0.2, 0.49, 6.6, 7.4, 8.0], "bonds_at_the_saddle": "Si–H 1.99 Å", "log10_prefactor": 11.7}, {"step": "SiH2* → SiH* + H*", "times": "4", "rev-vdW-DF2": [-0.22, 0.57, 6.9, 7.9, 8.6], "r²SCAN+rVV10": [-0.29, 0.65, 6.1, 7.3, 8.1], "optB88-vdW": [-0.13, 0.63, 6.4, 7.4, 8.2], "RPBE": [-0.25, 0.64, 6.2, 7.3, 8.1], "bonds_at_the_saddle": "Si–H 2.00 Å", "log10_prefactor": 13.0}, {"step": "SiH* → Si* + H*", "times": "4", "rev-vdW-DF2": [-0.4, 0.44, 8.8, 9.6, 10.1], "r²SCAN+rVV10": [-0.34, 0.53, 7.9, 8.8, 9.5], "optB88-vdW": [-0.42, 0.46, 8.6, 9.4, 10.0], "RPBE": [-0.44, 0.44, 8.8, 9.6, 10.1], "bonds_at_the_saddle": "Si–H 1.57 Å", "log10_prefactor": 13.4}, {"step": "1/5 Mo3Si(s) + Si* → 3/5 MoSi2(s)", "times": "5/3", "reaction_energy_eV": {"rev-vdW-DF2": -0.61, "r²SCAN+rVV10": -0.72, "optB88-vdW": -0.56, "RPBE": -0.61}}, {"step": "2 H* → H2*", "times": "16/3", "rev-vdW-DF2": [0.98, 1.68, -3.9, -0.9, 1.2], "r²SCAN+rVV10": [1.19, 1.86, -5.8, -2.5, -0.1], "optB88-vdW": [1.0, 1.76, -4.7, -1.6, 0.6], "RPBE": [0.97, 1.75, -4.6, -1.5, 0.7], "bonds_at_the_saddle": "H–H 0.95 Å", "log10_prefactor": 13.8}, {"step": "H2* → H2(g)", "times": "16/3", "rev-vdW-DF2": [0.06, 0.06, 11.5, 11.4, 11.4], "r²SCAN+rVV10": [0.06, 0.06, 11.5, 11.5, 11.4], "optB88-vdW": [0.08, 0.08, 11.3, 11.3, 11.2], "RPBE": [-0.02, 0.0, 12.3, 12.1, 12.0], "log10_prefactor": 12.0}]}]}, "competing_reactions": {"fastest_steps_of_each_reactant_and_ligand": {"MoBr4*": [{"step": "MoBr4* → MoBr3* + Br*", "rev-vdW-DF2": [-2.04, 0.05, 12.0, 12.1, 12.2], "r²SCAN+rVV10": [-2.07, 0.04, 12.2, 12.2, 12.3], "optB88-vdW": [-1.9, 0.04, 12.1, 12.2, 12.3], "RPBE": [-2.21, 0.0, 13.0, 12.9, 12.8], "bonds_at_the_saddle": "Mo–Br 3.20 Å", "log10_prefactor": 12.6}, {"step": "MoBr4* + SiH3* → MoBr3* + SiH3Br*", "note": "Its top isn't a converged saddle, but is held where a learned potential's was.", "rev-vdW-DF2": [-0.82, 7.2, 7.9, 8.3], "r²SCAN+rVV10": [-0.73, 0.32, 7.8, 8.4, 8.8], "optB88-vdW": [-0.69, 0.47, 6.2, 7.0, 7.6], "RPBE": [0.52, 5.7, 6.6, 7.2], "log10_prefactor": 11.2}, {"step": "MoBr4* + Si* → MoBr3* + SiBr*", "rev-vdW-DF2": [-1.46, 2.3, 4.1, 5.3], "r²SCAN+rVV10": [-1.52, 1.28, -1.2, 1.2, 2.8], "optB88-vdW": [-1.3, 0.88, 3.0, 4.7, 5.8], "RPBE": [-1.6, 1.01, 1.6, 3.5, 4.8], "bonds_at_the_saddle": "Mo–Br 3.08 Å, Br–Si 2.42 Å", "log10_prefactor": 12.4}, {"step": "MoBr4* → MoBr4(g)", "rev-vdW-DF2": [2.99, 2.99, -13.0, -7.7, -3.9], "r²SCAN+rVV10": [3.01, 3.01, -13.3, -7.9, -4.1], "optB88-vdW": [2.96, 2.96, -12.8, -7.5, -3.8], "RPBE": [1.37, 1.37, 4.2, 6.6, 8.2], "log10_prefactor": 18.6}], "Si3H8*": [{"step": "Si3H8* → Si3H8(g)", "rev-vdW-DF2": [0.55, 0.55, 11.2, 12.0, 12.6], "r²SCAN+rVV10": [0.53, 0.53, 11.4, 12.2, 12.7], "optB88-vdW": [0.64, 0.64, 10.1, 11.2, 11.8], "RPBE": [-0.28, 0.0, 13.0, 13.1, 13.1], "log10_prefactor": 16.8}, {"step": "Si3H8* → SiH3SiH2SiH2* + H*", "values": "as above"}, {"step": "Si3H8* → SiH3SiHSiH3* + H*", "rev-vdW-DF2": [-1.22, 8.6, 9.2, 9.6], "r²SCAN+rVV10": [-1.37, 0.33, 9.1, 9.6, 10.0], "optB88-vdW": [-1.2, 0.46, 7.7, 8.5, 9.0], "RPBE": [-1.22, 0.43, 8.1, 8.8, 9.3], "bonds_at_the_saddle": "Si–H 1.67 Å", "log10_prefactor": 12.6}]}, "the_precursor_alone": {"about": "One dose and purge of the precursor on the clean face at 400 °C, in rev-vdW-DF2's simulation.", "gases_given_off_less_taken_up_per_nm2": {"MoBr4(g)": -9.0, "SiBr4(g)": 5.1, "SiBr2(g)": 4.1, "MoBr3(g)": 0.0091, "Br(g)": 0.008}, "left_on_each_nm2": {"MoBr2*": 2.0, "MoBr3*": 1.1, "MoBr*": 0.23, "Br*": 0.063}, "one_of_its_routes": "3/20 MoSi2(s) + MoBr4(g) → 1/20 Mo3Si(s) + MoBr3* + 1/4 SiBr4(g)", "steps": [{"step": "MoBr4(g) → MoBr4*", "values": "as above"}, {"step": "MoBr4* → MoBr3* + Br*, with no saddle by assumption", "values": "as above"}, {"step": "5/7 MoSi2(s) → 1/7 Mo5Si3(s) + Si*", "times": "0.21", "values": "as above"}, {"step": "3/4 Mo5Si3(s) → 5/4 Mo3Si(s) + Si*", "times": "0.04", "values": "as above"}, {"step": "Br* + Si* → SiBr*", "times": "1/4", "values": "as above"}, {"step": "SiBr* + Br* → SiBr2*", "times": "1/4", "values": "as above"}, {"step": "SiBr2* + Br* → SiBr3*", "times": "1/4", "rev-vdW-DF2": [0.42, 0.52, 6.4, 7.4, 8.1], "r²SCAN+rVV10": [0.46, 0.63, 5.3, 6.4, 7.3], "optB88-vdW": [0.36, 0.58, 5.8, 6.9, 7.6], "RPBE": [0.25, 0.7, 4.5, 5.8, 6.7], "bonds_at_the_saddle": "Br–Si 2.42 Å", "log10_prefactor": 11.9}, {"step": "SiBr3* + Br* → SiBr4*", "times": "1/4", "rev-vdW-DF2": [1.61, 1.98, -7.9, -4.2, -1.6], "r²SCAN+rVV10": [1.72, 2.33, -11.6, -7.3, -4.2], "optB88-vdW": [1.63, 2.0, -8.0, -4.3, -1.7], "RPBE": [1.53, 2.05, -8.6, -4.8, -2.2], "bonds_at_the_saddle": "Si–Br 2.29 Å", "log10_prefactor": 13.2}, {"step": "SiBr4* → SiBr4(g)", "times": "1/4", "rev-vdW-DF2": [0.54, 0.54, 11.5, 12.3, 12.8], "r²SCAN+rVV10": [0.56, 0.56, 11.3, 12.1, 12.7], "optB88-vdW": [0.65, 0.65, 10.3, 11.3, 12.0], "RPBE": [-0.26, 0.0, 13.0, 13.1, 13.1], "log10_prefactor": 17.0}]}, "by_thermodynamics": {"about": "Each reactant's most favourable overall reaction by itself or with the film, whatever its rate, among the calculated solids and this network's gases, by rev-vdW-DF2's free energy at 300 °C.", "MoBr4": {"reaction": "8/7 MoSi2(s) + MoBr4(g) → 3/7 Mo5Si3(s) + SiBr4(g)", "electronic energy, and free energy at 200, 300 and 400 °C with each gas at 1 bar, in eV": {"rev-vdW-DF2": [-1.67, -1.53, -1.5, -1.47], "r²SCAN+rVV10": [-1.45, -1.31, -1.28, -1.25], "optB88-vdW": [-1.63, -1.49, -1.46, -1.43], "RPBE": [-1.31, -1.17, -1.14, -1.11]}, "agreement": "The functionals agree on the sign at 300 °C, where they differ by up to 0.36 eV, or 27% of its mean size."}, "Si3H8": {"reaction": "Si3H8(g) → 3 Si(s) + 4 H2(g)", "electronic energy, and free energy at 200, 300 and 400 °C with each gas at 1 bar, in eV": {"rev-vdW-DF2": [-0.87, -2.29, -2.55, -2.82], "r²SCAN+rVV10": [-0.72, -2.15, -2.41, -2.68], "optB88-vdW": [-0.78, -2.2, -2.47, -2.74], "RPBE": [-0.21, -1.63, -1.89, -2.16]}, "agreement": "The functionals agree on the sign at 300 °C, where they differ by up to 0.66 eV, or 28% of its mean size."}}, "decomposition_in_the_gas": {"method": "Single points in Gaussian bases in our DFT code, on PBE0-D3(BJ) structures, for the single steps that a search with the learned potential OrbMol-v2 found likeliest. Saddles have transition-state theory's rates, and bonds that break without one a ceiling, from rejoining at every collision. The rates are for 10 Pa of the vapour in 100 Pa of N2, and are forward ones alone, so less is lost where the products rejoin. Surfaces, chains and routes of several steps aren't counted, and can be far faster. Against 5 measured rates of silanes' and aluminium alkyls' eliminations at high pressure, the rates were off by a mean factor of 18.1 in ωB97M-V, 19.8 in PBE0-D3(BJ) and 86.0 in r²SCAN-D4. As free-energy barriers, in ωB97M-V, 8 differences between them of over 0.2 eV (0.68 on average) were 29% off, and 100% had the right sign. So ωB97M-V missed our pass mark (tenfold, with differences under 50% off and 85% right in sign). No transition metal's rate was checked, nor the slowing at low pressure. These rates aren't in the simulation.", "MoBr4": {"fastest_at_400_°C": "MoBr4 → MoBr3 + Br", "log10 of a ceiling on the calculated channels' forward rate per second at 200, 300 and 400 °C": {"ωB97M-V": [-12.1, -7.7, -4.7], "PBE0-D3(BJ)": [-14.4, -9.6, -6.3], "r²SCAN-D4": [-16.7, -11.4, -7.8], "ωB97M(2)": [-14.8, -9.8, -6.5], "CCSD(T)": [-13.7, -9.0, -5.8]}}, "Si3H8": {"fastest_at_400_°C": "Si3H8 → SiH3SiH + SiH4", "log10 of a ceiling on the calculated channels' forward rate per second at 200, 300 and 400 °C": {"ωB97M-V": [-6.4, -2.3, 0.6], "PBE0-D3(BJ)": [-8.8, -4.2, -1.2], "r²SCAN-D4": [-8.9, -4.2, -1.1], "ωB97M(2)": [-6.9, -2.7, 0.2], "CCSD(T)": [-7.0, -2.7, 0.2]}}}}, "simulated_growth": {"about": "Simulated every 25 °C. Growth is the metal's atoms a nm² in the last cycle, and counts from 0.15. It's unlimited, as in chemical vapour deposition, if it's over 30 or if a dose of the precursor by itself still deposits over a quarter as much after 200 to 1,900 s of it, on the shared steps, which lack any traps or routes that this cycle's add. That deposit may then still be changing, by tenfold or more. What one reactant deposits otherwise is named at about that share, and etching is a net loss of the metal. Such rates assume an endless supply of gas. Self-limited growth needn't be saturated, since the cycle may clear the residues that stop a reactant by itself. A window is where growth is self-limited, the metal's share of the deposit is within 9 at.% of the film's, the precursor doesn't go on depositing with its residues, and no foreign solid is named. One is named only if it's favoured at the end of every dose (in unlimited growth, of the precursor's), among the elements and the incomplete set of compounds, nearly all binary, that were calculated. The face also has to hold over one atom a nm² of each of its foreign elements, even if only in whole ligands, so a solid may be favoured within a window too. Of several, the one that gains most for each of its atoms is named, though another may be more stable. All four functionals put every checked deposition from a halide, a carbonyl or RuO4 too far uphill, by about half of its enthalpy's mean size, so a lack of growth, or etching, may be false even where they agree.", "doubt": "Any metal from the precursor by itself grows at this compound face's rates, though it would soon cover the face, so such growth may be false. MoBr3 leaves as fast as its vapour pressure in the model allows at 400 °C in r²SCAN+rVV10. That rate is an upper bound, and the pressure can be several powers of ten off, so any etching, onset or end of growth there is unsure. Up to 400 °C the film is etched as MoBr3 in only some functionals (400 °C in RPBE), so that may be their error. At 400 °C that gas's vapour pressure is about 1e-4 Pa in rev-vdW-DF2, 1e-5 Pa in r²SCAN+rVV10, 1e-4 Pa in optB88-vdW and 1e8 Pa in RPBE. In rev-vdW-DF2 at 250 to 400 °C a dose converts or removes nearly all of the main solid in the one layer within reach, so with a deeper reach it might go on. Near or below the simulated amounts of Si*, DFT's layers rebuild the face or react, so their saturation is unsure, and a real face may go on reacting. Whether rev-vdW-DF2 has a window rests on which adsorbates are assumed to crowd each other.", "rev-vdW-DF2": {"outcomes": {"50 to 100 °C": "no growth of MoSi2, with solid MoBr2 favoured", "125 to 200 °C": "no growth of MoSi2", "225 °C": "self-limited growth", "250 to 600 °C": "self-limited growth; a dose converts or removes nearly all of the main solid within reach, so the amounts may depend on that assumed depth", "625 to 650 °C": "unlimited growth; a dose converts or removes nearly all of the main solid within reach, so the amounts may depend on that assumed depth"}, "°C": [100, 150, 200, 250, 300, 350, 400], "Mo in a cycle": [0, 0.009, 0.05, 5.0, 9.4, 9.7, 12], "Si in a cycle": [0, -0.013, 0.03, 10, 19, 19, 24], "Mo from the precursor alone": [0, 0, 0.009, 0, -0.025, 0, 0], "still_changing_in_the_last_cycle": "175 °C", "at_200_°C_where_the_cycles_give_no_growth": {"left_on_each_nm2": {"SiBr3*": 3.0, "MoBr3*": 2.6, "H*": 2.5, "MoBr2*": 0.26}, "most_limiting_step": "Br* + H* → HBr*, in the dose and purge of MoBr4. Its barrier on the bare face is 1.83 eV. Made ten times faster both ways, it raises the growth a few cycles later from 0.05 to 1.2, the most of 22 tried that pile up no residue. Over the last 20 of 200 more cycles the mean growth is 1.2 with that haste, and 0.05 without."}}, "r²SCAN+rVV10": {"outcomes": {"50 to 250 °C": "no growth of MoSi2", "275 to 300 °C": "self-limited growth, off the film's composition", "325 to 650 °C": "self-limited growth; a dose converts or removes nearly all of the main solid within reach, so the amounts may depend on that assumed depth"}, "°C": [100, 150, 200, 250, 300, 350, 400], "Mo in a cycle": [0, 0, 0, 0.037, 0.99, 7.3, 7.5], "Si in a cycle": [0, 0, 0, 0.011, 1.2, 15, 15], "Mo from the precursor alone": [0, 0, 0, 0, 0, 0, 0], "still_changing_in_the_last_cycle": "250 °C", "at_250_°C_where_the_cycles_give_no_growth": {"left_on_each_nm2": {"SiBr3*": 3.0, "H*": 2.5, "MoBr3*": 1.8, "MoBr2*": 1.3}, "most_limiting_step": "SiBr3* + H* → SiHBr3*, in the dose and purge of MoBr4. Its barrier on the bare face is 1.90 eV. Made ten times faster both ways, it raises the growth a few cycles later from 0.036 to 0.065, the most of 19 tried that pile up no residue. Over the last 20 of 200 more cycles the mean growth is 0.054 with that haste, and 0.033 without."}}, "optB88-vdW": {"outcomes": {"50 to 200 °C": "no growth of MoSi2, with solid MoBr2 favoured", "225 °C": "self-limited growth, off the film's composition", "250 to 625 °C": "self-limited growth; a dose converts or removes nearly all of the main solid within reach, so the amounts may depend on that assumed depth", "650 °C": "unlimited growth; a dose converts or removes nearly all of the main solid within reach, so the amounts may depend on that assumed depth"}, "°C": [100, 150, 200, 250, 300, 350, 400], "Mo in a cycle": [0, 0, 0.022, 3.6, 8.9, 9.4, 13], "Si in a cycle": [0, 0, 0, 7.0, 18, 19, 27], "Mo from the precursor alone": [0, 0.018, 0.0087, -0.043, 0, 0, 0], "still_changing_in_the_last_cycle": "150 °C", "at_200_°C_where_the_cycles_give_no_growth": {"left_on_each_nm2": {"SiBr3*": 3.0, "H*": 2.6, "MoBr3*": 2.6, "MoBr2*": 0.33}, "most_limiting_step": "SiBr3* + Br* → SiBr4*, in the dose and purge of MoBr4. Its barrier on the bare face is 2.00 eV. Made ten times faster both ways, it raises the growth a few cycles later from 0.022 to 0.047, the most of 21 tried that pile up no residue. Over the last 20 of 200 more cycles the mean growth is 0.038 with that haste, and 0.02 without."}}, "RPBE": {"outcomes": {"50 to 375 °C": "no growth of MoSi2", "400 to 600 °C": "etching", "625 °C": "self-limited growth, off the film's composition", "650 °C": "unlimited growth, off the film's composition"}, "°C": [100, 150, 200, 250, 300, 350, 400], "Mo in a cycle": [0, 0, 0, 0, -0.017, -0.069, -0.16], "Si in a cycle": [-0.0054, 0, 0, 0, -0.035, -0.14, -0.33], "Mo from the precursor alone": [0.011, -0.011, 0, -0.013, -0.038, "etches all within reach", "etches all within reach"], "at_375_°C_where_the_cycles_give_no_growth": {"left_on_each_nm2": {"MoBr*": 5.0, "MoBr2*": 0.2}}}, "rev-vdW-DF2, if every adsorbate crowds every other": {"50 to 150 °C": "no growth of MoSi2, with solid MoBr2 favoured", "175 to 500 °C": "no growth of MoSi2", "525 to 550 °C": "unlimited growth, off the film's composition", "575 to 600 °C": "self-limited growth; a dose converts or removes nearly all of the main solid within reach, so the amounts may depend on that assumed depth", "625 to 650 °C": "unlimited growth; a dose converts or removes nearly all of the main solid within reach, so the amounts may depend on that assumed depth"}, "rev-vdW-DF2, if a metal atom can join or leave the film with one halogen, as at a kink": {"50 to 125 °C": "no growth of MoSi2, with solid MoBr2 favoured", "150 to 200 °C": "no growth of MoSi2", "250 to 600 °C": "self-limited growth; a dose converts or removes nearly all of the main solid within reach, so the amounts may depend on that assumed depth", "625 to 650 °C": "unlimited growth; a dose converts or removes nearly all of the main solid within reach, so the amounts may depend on that assumed depth"}}, "one_simulated_cycle": {"about": "Cycle 3 of rev-vdW-DF2's simulation at 325 °C, on each nm². Only the largest amounts are given.", "doses": [{"dose": "MoBr4", "gases_given_off_less_taken_up": {"SiBr2(g)": 9.5, "MoBr4(g)": -9.4, "SiBr4(g)": 2.1, "HBr(g)": 0.35, "SiHBr3(g)": 0.032, "H2(g)": 0.019}, "left_after_its_purge": {"MoBr3*": 2.1, "SiBr3*": 1.8, "MoBr2*": 0.89, "H*": 0.18, "Br*": 0.07}, "change_in_solids": {"MoSi2(s)": -5.0, "Mo3Si(s)": 3.5, "Mo5Si3(s)": 0.2}}, {"dose": "Si3H8", "gases_given_off_less_taken_up": {"H2(g)": 38, "Si3H8(g)": -10, "HBr(g)": 7.9, "SiBr2(g)": 0.72, "SiHBr3(g)": 0.15, "SiBr4(g)": 0.021, "SiH2Br2(g)": 0.021}, "left_after_its_purge": {"Si*": 7.4, "Br*": 3.5, "H*": 0.6}, "change_in_solids": {"MoSi2(s)": 14, "Mo3Si(s)": -3.5, "Mo5Si3(s)": -0.2}}]}, "simulated_window_up_to_400_°C": {"rev-vdW-DF2": "225 to 400 °C", "r²SCAN+rVV10": "325 to 400 °C", "optB88-vdW": "250 to 400 °C", "RPBE": "none", "agreement": "The functionals disagree on whether there is one.", "rev-vdW-DF2, if every adsorbate crowds every other": "none", "rev-vdW-DF2, if a metal atom can join or leave the film with one halogen, as at a kink": "225 to 400 °C", "caveat": "Within rev-vdW-DF2's window, a long dose of the precursor by itself favours solid MoBr2. It might go on decomposing on that solid, which the model can't show, so a real window may end far lower.", "solids_within_a_cycle": "At 325 °C rev-vdW-DF2 favours solid MoBr2 after MoBr4, by 0.10 eV an atom. The model keeps such atoms on top, for another dose to remove, so a real film may be less pure, or that solid.", "self-limited growth, without the window's other conditions": {"rev-vdW-DF2": "225 to 400 °C", "r²SCAN+rVV10": "275 to 400 °C", "optB88-vdW": "225 to 400 °C", "RPBE": "none"}}}